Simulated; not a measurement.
{"formula": "Y7Ag3", "space_group": "P6_3mc", "property": "Bader charges", "method": {"name": "r²SCAN, with Bader's analysis of the density", "program": "our DFT code", "known_error": "In our tests on over 100 crystals, our DFT code's and VASP's mean charges of an element differed by 0.01 e in the median, and by about 0.3 e at most, in perchlorates, where our DFT code's match a calculation with all the electrons."}, "notes": ["Sites are numbered by element in the order of the structure's list, and are given only where an element's atoms differ by 0.05 e or more.", "A Bader charge is not an oxidation state: in a salt it's usually smaller, and in an alloy it also counts how the atoms share the space.", "Our own script averages the atoms' charges, and gives any maximum of the density on a bond between two like atoms of a non-metal or metalloid to those atoms.", "Electrons between the atoms, as in an electride, count as an atom's unless the density has a maximum there.", "The remaining notes are on the crystal's structure and ground state.", "r²SCAN can give a metal moments that are too large, or that the real one lacks, and can choose the wrong order."], "structure": {"cell": {"a": 10.147, "c": 6.456}, "sites": [["Y", "2b", "1/3", "2/3", 0], ["Y", "6c", 0.1264, 0.8736, 0.1673], ["Y", "6c", 0.4616, 0.5384, 0.4672], ["Ag", "6c", 0.1921, 0.8079, 0.7383]], "relaxed_in": "r²SCAN", "starting_structure": "a calculated one from the Alexandria database"}, "values": {"mean_charges_e": {"Y": 1.04, "Ag": -2.42}, "charges_of_unlike_sites_e": {"Y1": 0.91, "Y2": 1.18, "Y3": 0.94}, "mean_basin_volumes_Å3": {"Y": 24.3, "Ag": 39.4}}, "ground_state": {"method": "r²SCAN", "program": "our DFT code", "energy_above_hull_meV_per_atom": 44, "magnetic_order": "ferromagnetic"}, "run_times": {"this_property": ["Our DFT code, r²SCAN single point with Bader charges (20 atoms, 200 k-points, spin-polarised): 14 min on 16 vCPUs (Intel Xeon)."]}}